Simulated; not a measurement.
{"formula": "MnAgZn3", "space_group": "Cmcm", "property": "magnetocrystalline anisotropy and orbital moments", "method": {"name": "r²SCAN with spin–orbit coupling, in the projected form, by second variation, summed by tetrahedra", "program": "dft", "known_error": "On 20 ferromagnetic metals in our tests, given their measured structures and orders, it had the measured easy direction for 16 and the anisotropy constant within a factor of two for 10, but another order can reverse its sign. r²SCAN has no unique form for spins that can tilt. On 60 random magnets with small cells, in the DFT code but with smearing, older PAW data and coarser k-meshes, the spin–orbit part in its multicollinear form, which we trust less, differed from the projected form's by a median of 21%, and had the other sign for 6. In the projected form, second variation came within 10% of self-consistent runs for 56 of the 58 of those that had both."}, "notes": ["These values belong to the calculated collinear order, which may well not be the real one, and another order would have others.", "In the calculated order, spins are parallel out to 4.25 Å, and opposed in all of the Mn–Mn pairs at 4.27 Å and in half at 5.10 Å. The real crystal's pattern can be another.", "The anisotropy is for 0 K, and includes the dipolar energy. We haven't tested the orbital moments against measurements.", "An element's sites are numbered as they come in the structure.", "The remaining notes are on the crystal's structure and ground state.", "r²SCAN can give a metal moments that are too large, or that the real one lacks, and can choose the wrong order."], "structure": {"cell": {"a": 2.801, "b": 24.95, "c": 4.252}, "sites": [["Mn", "4c", 0, 0.0742, 0.25], ["Ag", "4c", 0, 0.7818, 0.25], ["Zn", "4c", 0, 0.3788, 0.25], ["Zn", "4c", 0, 0.4763, 0.25], ["Zn", "4c", 0, 0.6738, 0.25]], "relaxed_in": "r²SCAN", "starting_structure": "a calculated one from the Alexandria database"}, "values": {"anisotropy_constant_MJ_per_m3": 0.15, "anisotropy_energy_meV_per_magnetic_atom": 0.068, "easy_axis": "a", "hard_axis": "b", "direction_is_clear_of_the_k_point_error": true, "orbital_moments_μB": {"spins along a": {"Mn": 0.007}, "spins along c": {"Mn": 0.007}}}, "ground_state": {"method": "r²SCAN", "program": "dft", "energy_above_hull_meV_per_atom": 7, "magnetic_order": "antiferromagnetic"}, "notes_on_the_results": {"notes": ["Spin–orbit coupling is added to the collinear state by second variation. In r²SCAN the spin moments within atomic spheres are Mn ±3.91, Zn1 ±0.04 μB.", "The easiest direction is a. Spins along c cost 0.068 meV per magnetic atom more, and along b, the hardest, 0.177. The barrier between the first two is K = 0.146 MJ/m³, to within about 0.005 from the k-points and how they are summed.", "In meV per magnetic atom, the energy along c less that along a is made of −0.021 from spin–orbit coupling in second variation with smearing, +0.004 from removing the smearing and +0.084 from the dipolar fields between the atoms (without a sample's shape). Half the change in each element's spin–orbit energy is Mn −0.019, Ag +0.001, Zn −0.004. That splits what two elements cause together equally between them, and would add up to the first part if second order were exact.", "Orbital moments are means over a site's atoms, projected on orthogonalised (Löwdin) atomic orbitals, in second variation, and positive where parallel to the atom's spin.", "The dipolar part is summed over the spin density of the run without spin–orbit coupling. It leaves out each atom's field on itself, taking an atom to be all the points that lie nearest to it. With touching spheres as the atoms, it would be +0.082 meV per magnetic atom, in place of +0.084.", "In its projected form, r²SCAN sees the spin density only along the direction that is being tested, so a tilt of the spins away from that direction has no exchange field.", "The finest k-mesh has 1,232 points. The directions' energies are summed on it by tetrahedra, which have no smearing but converge more slowly with the k-mesh. The density, the spin and orbital moments and the elements' shares have a Gaussian smearing of 0.1 eV. The PAW data and the cutoff, of 528 eV, are the defaults of the DFT code."]}, "run_times": {"this_property": ["r²SCAN single point (20 atoms, 154 k-points, spin-polarised): 36 s on 8 vCPUs (Intel Xeon).", "NumPy and SciPy, dipolar sum over the spin density: 8 s on 8 vCPUs (Intel Xeon).", "r²SCAN single point with force-theorem magnetic anisotropy, continued from the converged state, 2 runs (20 atoms, 154 k-points, spin-polarised): 3.2 min and 12 min (1,232-point k-mesh for the non-self-consistent bands) on 8 vCPUs (Intel Xeon).", "Together these used 2.1 vCPU-hours."]}}